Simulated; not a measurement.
{"formula": "In2PaBr4Cl2", "space_group": "C2/m", "property": "band gap", "method": {"name": "HSE06, without phonons or spin–orbit coupling", "program": "dft", "known_error": "We have no test on such magnets, and in our tests on four magnetic dioxides of actinides HSE06 missed the measured gap by 0.3 eV on average."}, "notes": ["The least direct gap is taken within one spin.", "Spin–orbit coupling, which is left out, splits a partly filled f shell, and may change this gap markedly.", "Coordinates of k are in the reciprocal axes of the conventional cell.", "The remaining notes are on the crystal's structure and ground state.", "Few compounds of Pa have been made, so a missing competing phase is likelier than usual.", "A partly filled 5f shell has several states in r²SCAN, and a calculation can end in one that is up to 0.1 eV per atom above the lowest, with another gap and another ranking of the magnetic orders.", "r²SCAN puts the filled 5f levels of protactinium too high and the empty ones too low, so the real gap may be much wider than r²SCAN's, as it was by 1.5 to 2 eV in our tests of three dioxides.", "r²SCAN+rVV10 can choose the wrong magnetic order, or give one to a crystal that really has none."], "caution": "The crystal's structure or ground state is in some doubt; see the notes after the results.", "values": {"band_gap_eV": 2.95, "gap_type": "indirect, but nearly direct", "valence_top_at": "Γ", "conduction_bottom_at": "zone-boundary point k = (1, 0, 0)", "least_direct_gap_eV": 2.97, "least_direct_gap_at": "zone-boundary point k = (1, 0, 0)", "band_gap_with_spin_orbit_eV": null}, "structure": {"cell": {"a": 12.544, "b": 7.614, "c": 6.279, "beta": 96.66}, "sites": [["In", "4i", 0.3161, 0, 0.744], ["Pa", "2a", 0, 0, 0], ["Br", "8j", 0.1148, 0.2591, 0.8031], ["Cl", "4i", 0.1503, 0, 0.3228]], "relaxed_in": "r²SCAN+rVV10", "starting_structure": "a calculated one from the Alexandria database"}, "ground_state": {"method": "r²SCAN+rVV10", "program": "dft", "energy_above_hull_meV_per_atom": 22, "band_gap_eV": 1.15, "band_gap_with_spin_orbit_eV": 0.97, "magnetic_order": "ferromagnetic", "kind_of_order_is_decided_in_this_method": false}, "notes_on_the_results": {"notes": ["Both edges belong to the majority spin.", "HSE06 with spin–orbit coupling isn't set up here for magnets. The change that the coupling makes in r²SCAN+rVV10 would leave a gap of 2.77 eV, but what it does to this partly filled shell there needn't hold in HSE06.", "The remaining notes are on the crystal's structure and ground state.", "The crystal's relaxation moved far from the starting structure.", "The ground state's moments on protactinium are the spins alone, without the orbital moments that spin–orbit coupling brings. The real moments on protactinium, and their order, may be quite different, or they may vanish.", "The magnetic order is undecided, since the lowest states are too close to rank with confidence.", "The gap depends on the order: in r²SCAN+rVV10 and on the same k-points, another state, with opposed spins and no net moment, has a gap that is 0.07 eV wider."]}, "run_times": {"this_property": ["HSE06 single point with band energies, 2 runs (9 atoms, 36 k-points, bands at 3 k-points, spin-polarised): 2.8 to 3.2 min each on 16 vCPUs (Intel Xeon).", "PBEsol+U single point, 2 runs (9 atoms, 9 k-points, spin-polarised): 3 to 5 s each on 4 vCPUs (AMD EPYC).", "PBEsol+U search for the lowest filling of the orbitals (9 atoms, 9 k-points, spin-polarised, light settings): 4 s on 4 vCPUs (AMD EPYC).", "Together these used 96 vCPU-minutes."]}}